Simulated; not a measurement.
{"material": "amorphous Ta₆₀Si₄₀", "nominal_atomic_percent": {"Si": 40, "Ta": 60}, "how_its_cells_were_made": "The learned potential PET-MAD-S 1.6 cooled 6 melts of about 100 atoms (starting temperature 2900 to 3500 K) at 31 to 38 K/ps, with its pressure corrected to DFT's, to 45% of their starting temperature, and then to 300 K in a few ps. VASP, in r²SCAN at one k-point, without spin, then relaxed each glass's atoms and volume at 0 K. So fast a quench leaves more disorder than a real glass has, and the composition may really crystallise or unmix.", "cell": "Number 4 of 6. One cell's values scatter about the glass's.", "atoms_in_the_cell": {"Si": 40, "Ta": 60}, "structure": {"method": "A learned potential's quench, relaxed in r²SCAN by VASP.", "cubic_cell_side_angstrom": 11.792, "positions_angstrom": {"Si": [[1.05, 2.88, 5.03], [2.6, 9.27, 10.26], [1.47, 9.29, 2.07], [2.75, 1.34, 10.54], [2.25, 10.79, 0.28], [5.68, 4.11, 8.62], [8.43, 2.39, 2.32], [5.34, 7.2, 11.51], [7.61, 1.3, 5.48], [5.06, 4.74, 10.81], [10.13, 11.74, 1.32], [0.56, 7.25, 11.47], [2.05, 2.01, 2.38], [6.08, 10.54, 1.9], [5.14, 11.18, 11.13], [10.29, 10.55, 5.86], [1.21, 0.41, 4.67], [4.49, 3.34, 2.67], [6.5, 5.81, 5.21], [8.41, 4.18, 11.75], [4.06, 7.95, 5.31], [7.87, 2.09, 10.43], [9.04, 8.23, 6.96], [7.66, 8.99, 8.85], [8.66, 5.53, 9.7], [9.83, 4.0, 6.66], [3.08, 3.92, 6.46], [10.24, 7.11, 1.01], [9.24, 0.71, 8.12], [0.45, 3.66, 0.99], [4.57, 2.07, 7.75], [6.64, 10.35, 4.36], [1.54, 6.6, 4.67], [2.16, 6.1, 0.9], [3.09, 11.12, 5.97], [5.61, 10.23, 7.52], [11.59, 1.22, 8.28], [9.02, 10.27, 11.04], [0.93, 5.38, 9.55], [8.57, 6.97, 2.8]], "Ta": [[10.25, 0.49, 10.42], [8.93, 9.35, 1.67], [6.19, 1.31, 3.23], [11.14, 2.02, 3.06], [11.42, 9.72, 0.18], [5.71, 3.34, 5.61], [4.09, 0.78, 1.32], [9.51, 7.84, 10.44], [5.32, 0.35, 5.93], [1.78, 6.21, 7.21], [7.16, 11.46, 9.49], [6.49, 8.12, 6.41], [3.08, 3.92, 9.09], [2.06, 1.48, 7.05], [7.26, 2.25, 7.83], [8.85, 0.03, 3.66], [11.51, 8.09, 6.04], [7.58, 0.39, 0.57], [7.92, 10.8, 6.72], [11.35, 10.66, 3.38], [7.67, 6.44, 0.45], [9.07, 6.29, 5.19], [6.86, 4.75, 2.93], [1.1, 11.28, 9.68], [3.45, 1.93, 4.52], [10.01, 4.73, 2.27], [6.49, 6.69, 9.35], [6.24, 3.1, 0.76], [4.62, 5.68, 1.54], [6.09, 7.89, 3.3], [4.16, 10.52, 3.62], [4.07, 9.14, 0.83], [0.77, 10.72, 6.96], [0.44, 3.7, 7.48], [7.64, 5.09, 7.38], [10.68, 5.21, 11.17], [3.74, 11.47, 8.65], [0.55, 8.14, 9.12], [5.27, 1.94, 10.26], [4.11, 5.37, 4.46], [10.6, 1.47, 5.88], [11.37, 7.58, 3.23], [2.89, 8.81, 7.61], [8.54, 3.44, 4.64], [0.67, 0.9, 0.59], [11.43, 4.94, 4.91], [9.78, 3.2, 9.08], [6.85, 9.19, 11.56], [10.07, 2.42, 0.35], [8.87, 9.02, 4.42], [10.62, 6.11, 7.89], [3.14, 6.71, 10.17], [4.64, 6.05, 7.23], [3.04, 3.51, 0.24], [5.03, 8.99, 9.54], [10.2, 10.02, 8.65], [3.13, 7.55, 2.93], [0.6, 2.79, 10.24], [1.81, 9.28, 4.73], [1.85, 4.55, 2.98]]}}, "density": {"method": "The volume that VASP's r²SCAN gave after the learned potential's quench.", "known_error": "Against 31 measured amorphous metals it was 3% high on average, and its root-mean-square error in a change was 9%.", "g_per_cm3": 12.1}, "resistivity": {"method": "Calculated by the Kubo–Greenwood formula, in r²SCAN without spin, by our plane-wave PAW DFT code, at 500 eV on a shifted 3×3×3 mesh. The formula's delta function is broadened to a half-width of 0.1 eV at 1/e of its height. The conductivity is averaged over the axes. The structure is VASP's relaxed one, with no thermal motion, so the temperature enters only by the Fermi function. Spin–orbit coupling, localisation beyond the cell, and a real sample's impurities, voids and surfaces are left out.", "known_error": "It narrowly missed our bar on 93 measured amorphous metals with under 40% of Mn, Fe and Co. It was about 10% low on average, and the root-mean-square error of the logarithm was 26% (32% among films), against 53% for one constant. By a split made afterwards, the 71 that are based on transition metals give 21% against 28%, with 83% of clearly different pairs in the right order, where our bar is 85%. All ten that measure over 300 µΩ cm came out at 0.4 to 0.7 of that. Only one of the 93 held nitrogen, and none was a boride or phosphide of an early transition metal.", "cautions": ["Some of these results are doubtful; see the notes after them."], "at_300_k_microohm_cm": 204.0, "at_other_broadenings_microohm_cm": {"0.05 eV": 224.0, "0.2 eV": 196.0, "0.4 eV": 188.0}, "notes_on_the_results": {"cautions": ["In this cell, the program found no broadening at which the conductivity is level at 300 K.", "The ten checked alloys that were calculated at over 200 µΩ cm came out at 0.5 to 1.4 of their measured values, and mostly too low."]}}, "density_of_states": {"method": "Our sums over the same levels, in r²SCAN without spin, by our plane-wave PAW DFT code, each broadened by exp(−x²/s²) with s = 0.15 eV, and counting both spins.", "known_error": "It wasn't checked against measurements. A measured Sommerfeld coefficient is larger than the bare one, by the electrons' coupling to vibrations and spins.", "at_the_fermi_level_per_ev_and_atom": 0.48}, "run_times": ["r²SCAN ground state and Kubo–Greenwood sums in our DFT code (100 atoms): 187 s on 16 vCPUs (AMD EPYC)."]}